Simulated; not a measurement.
{"formula": "Sc4CuC2S", "space_group": "P-6m2", "property": "optical response and colour of a metal", "method": {"name": "r²SCAN", "program": "dft", "known_error": "In our tests on 21 metals, its reflectance near 633 nm missed the measured one by 4 percentage points in the median, but by 19 to 28 in copper, TiN and AuAl₂, and in an earlier test by 38 in VN."}, "notes": ["The spectrum is that of independent particles, without local fields or spin–orbit coupling. The free electrons' damping isn't calculated, but taken as 0.1 eV. The transitions between bands are smeared by 0.1 eV, and their lifetimes, which would smooth peaks and dips, are left out.", "A reflectance is a flat surface's at normal incidence, and the colour is that of its mirror reflection in daylight. They and ε are means over polarisations. The film is free-standing and has that mean ε, and the sunlight is AM1.5G. The sphere is far smaller than the wavelength, and a value for a range is a mean over photon energy.", "The lowest plasmon is taken as the first energy at which ε₁ rises through zero with an ε₂ under 2, or under 5 if that zero is sharp. The strongest peak of energy loss can lie far higher."], "structure": {"cell": {"a": 3.423, "c": 12.278}, "sites": [["Sc", "2g", 0, 0, 0.3573], ["Sc", "2h", "1/3", "2/3", 0.1602], ["Cu", "1a", 0, 0, 0], ["C", "2i", "2/3", "1/3", 0.2557], ["S", "1d", "1/3", "2/3", 0.5]], "relaxed_in": "r²SCAN", "starting_structure": "a calculated one from the Open Quantum Materials Database"}, "values": {"unscreened_plasma_energy_of_free_electrons_eV": 2.35, "least_unscreened_plasma_energy_over_polarisations_eV": 1.02, "polarisation_of_plasmon_and_onset": "across c", "lowest_plasmon_eV": 1.29, "interband_onset_eV": null, "width_of_clear_window_above_plasmon_eV": 0.0, "reflectance_percent": {"450 nm": 51, "550 nm": 47, "633 nm": 44, "650 nm": 43}, "permittivity_at_633_nm": {"ε1": 14, "ε2": 14}, "interband_ε2": {"0.5 eV": 5.6, "0.75 eV": 11, "1 eV": 15, "1.25 eV": 5.1, "1.5 eV": 6.0, "2 eV": 14, "3 eV": 12, "5 eV": 6.6}, "colour_CIELAB": {"L*": 74, "a*": -3, "b*": -3, "C*": 4}, "sunlight_absorbed_by_an_opaque_piece_percent": 57, "daylight_through_a_10_nm_film_percent": 24, "width_of_hyperbolic_range_eV": 0.0, "absorption_of_a_small_sphere_in_water_um2_per_um3": {"400 to 700 nm": 13, "700 to 1350 nm": 4.7}, "mean_interband_ε2_from_800_to_2500_nm": 8.9}, "ground_state": {"method": "r²SCAN", "program": "dft", "energy_above_hull_meV_per_atom": 95, "magnetic_order": "none"}, "notes_on_the_results": {"notes": ["The free electrons' plasma energy is 2.35 eV (2.8 across c and 1.0 along c). The plasmon is given for light polarised across c, where the crystal conducts best. That polarisation's ε₁ first rises through zero at 0.56 eV, but with an ε₂ of 10 that is too damped to count as a plasmon. The lowest zero that is sharp, or has little loss, is the plasmon at 1.29 eV. By axis, the lowest plasmons are: 1.29 eV (a zero at 0.56 eV is too damped) across c and none under 8 eV (a zero at 0.52 eV is too damped) along c.", "Up to 8 eV, the mean ε₂ of the transitions between bands has local peaks of 16 at 1.0 eV, 21 at 2.5 eV and 7.7 at 6.0 eV. For light polarised across c, the ε₂ of the transitions between bands is already over 1 at 0.3 eV, the lowest energy that is looked at, so no onset is given. It is over 1 at the plasmon, so no clear window, in which it would stay under 1, opens there.", "At 633 nm, depending on the polarisation, it reflects 45% across c and 41% along c, a contrast of 4 points.", "Between 0.5 and 5 eV, a small sphere of it in water absorbs with its most prominent peak at 1.27 eV, where its cross-section for each volume is 19 μm² per μm³ and ε is −1.6 + 3.8i for the polarisation that absorbs most. By 5 eV that cross-section has risen further, to 50. The sphere's plasmon needs ε₁ near −3.5 and a small ε₂.", "From 2.62 eV to 3.05 eV, ε₁ is negative for one polarisation and positive for another, and that is the widest of several such stretches. But to count as hyperbolic it has to be larger in size than ε₂ in both, and no such range is 0.05 eV wide. Within that stretch it comes nearest at 2.64 eV, where ε is 1.3 + 14i across c and −2.9 + 31i along c."]}, "run_times": {"this_property": ["r²SCAN single point with independent-particle optics (8 atoms, 676 k-points, 99 bands, k·p interpolation between the k-points): 2.3 min on 4 vCPUs (Intel Xeon)."]}}